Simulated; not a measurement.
{"formula": "RaZn2P2", "space_group": "I4/mmm", "property": "refractive index and optical absorption", "method": {"name": "r²SCAN by independent particles, moved to HSE06's gap, without excitons, local fields, phonons or spin–orbit coupling", "program": "dft", "known_error": "In our tests on 54 crystals with direct gaps over 1.2 eV, it missed the refractive index measured below the gap by 3% on average, while Abbe numbers were about a quarter too high, and absorption near the edge was often only half the measured."}, "notes": ["Coordinates of k are in the reciprocal axes of the conventional cell.", "The remaining notes are on the crystal's structure and ground state.", "Nearly all the compounds of Ra from which the hull is built are copies of like elements' compounds, so a missing competing phase is likelier than usual."], "caution": "Some of these results are doubtful; see the notes after them.", "values": {"refractive_index_at_long_wavelengths": 3.12, "electronic_permittivity": 9.71, "refractive_index_at_589_nm": 3.42, "refractive_index_at_589_nm_by_polarisation": {"across c": 3.4, "along c": 3.47}, "birefringence_at_long_wavelengths": 0.115, "birefringence_at_589_nm": 0.069, "abbe_number": null, "onset_of_direct_absorption_at_1_per_μm_eV": 1.19, "onset_above_band_gap_eV": 0.51, "onset_of_direct_absorption_at_10_per_μm_eV": 2.77, "direct_absorption_at_589_nm_per_μm": 2.6, "efficiency_of_an_ideal_solar_cell_0.5_μm_thick_by_direct_absorption_percent": 13.7}, "structure": {"cell": {"a": 4.047, "c": 13.51}, "sites": [["Ra", "2a", 0, 0, 0], ["Zn", "4d", 0, 0.5, 0.25], ["P", "4e", 0, 0, 0.3553]], "relaxed_in": "r²SCAN", "starting_structure": "a guess, made by putting other elements into another crystal's structure, with its cell estimated from like compounds, by learned potentials and a fit to DFT's volumes"}, "ground_state": {"method": "r²SCAN", "program": "dft", "energy_above_hull_meV_per_atom": 0, "magnetic_order": "none"}, "notes_on_the_results": {"notes": ["Every transition is moved up by 0.42 eV, which makes the least direct gap 1.13 eV, as in HSE06. The band gap in HSE06 is 0.68 eV, and without phonons nothing is absorbed between the two.", "The transition across r²SCAN's least direct gap, at a point near k = (0, 0, 0.8), is weak: its Kane energy 2|p|²/m is 0.12 eV, as a mean over polarisations (0.18 across c and 0.00 along c). That is summed over the 2 transitions within about 0.03 eV of the lowest. The first transition at that point whose mean Kane energy is 1 eV or more lies 2.11 eV higher.", "Some polarisation reaches 1 per μm at 1.16 eV, and at 2.13 eV all of them do, a spread of 0.97 eV. By axis, it is first reached at 1.16 eV across c and 2.13 eV along c.", "Up to 8 eV, the mean ε₂, smoothed by 0.1 eV, has a peak of 21 at 4.6 eV.", "Light of 589 nm lies above the direct gap, so the index there is the real part of a complex one, which we haven't tested and which can change fast with the wavelength. The mean index rises by 0.3699 from 656 to 486 nm, for an Abbe number of 6.6, which doesn't count, since the crystal absorbs at or near those wavelengths.", "Sunlight (AM1.5G) offers 61.1 mA/cm² above the band gap of 0.68 eV, of which a film 500 nm thick on a mirror, with no reflection at its front, absorbs 37.9 by direct transitions. With only the radiative loss of a perfect absorber with that gap, a film's efficiency would be 13.7%. With so indirect a gap a real film also absorbs with a phonon's help, as silicon does, and could be far more efficient.", "The onsets share the error of HSE06's gap. In our tests on 27 semiconductors to which it gave under 1 eV, HSE06 missed the measured gap by 0.2 eV on average.", "The remaining notes are on the crystal's structure and ground state.", "In r²SCAN, a gap as narrow as this crystal's is often half the real one, or less."]}, "run_times": {"this_property": ["HSE06 single point with band energies (5 atoms, 147 k-points, bands at 2 k-points): 18 s on 16 vCPUs (Intel Xeon).", "r²SCAN single point with independent-particle optics, 2 runs (5 atoms, 288 k-points): 22 s (1 k-point for the optics, 13 empty bands) and 3.8 min (27 empty bands, k·p interpolation between the k-points) on 4 vCPUs (Intel Xeon).", "Together these used 22 vCPU-minutes."]}}